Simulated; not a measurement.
{"formula": "K2SnS4", "space_group": "C2/m", "property": "relaxed structure and formation energy", "method": {"name": "r²SCAN+rVV10", "program": "dft"}, "notes": ["The values with spin–orbit coupling rest on a further run, with no atom moved. All the others leave it out.", "The hull is built from a list of measured and predicted phases of these elements, in the same method. Most of those were relaxed by a learned potential and then loosely by DFT, which in a few left the potential's cell as it was.", "A label such as K1 counts that element's sites, in the structure's order.", "The formation energy is relative to bcc K, grey Sn and orthorhombic S₈.", "Our list of phases has no other structure of this formula, so none was compared.", "The gap in r²SCAN+rVV10 is typically 20 to 30% too narrow, by our tests."], "values": {"formation_energy_eV_per_atom": -0.9, "energy_above_hull_meV_per_atom": 53, "cohesive_energy_eV_per_atom": 3.42, "band_gap_eV": 2.1, "gap_is_direct": false, "least_direct_gap_eV": 2.18, "density_g_per_cm3": 2.67, "volume_Å3_per_atom": 28.86, "magnetic_order": "none", "formation_energy_with_spin_orbit_eV_per_atom": -0.898, "band_gap_with_spin_orbit_eV": 2.1, "least_direct_gap_with_spin_orbit_eV": 2.18, "dimensions_of_bonding": 3, "is_polar": false, "nearest_neighbours_Å": {"S–S": 2.09, "Sn–S": 2.32, "K–S": 3.15}, "neighbours": {"K1": "9 S at 3.15 to 3.66 Å and 1 Sn at 3.60 Å", "K2": "9 S at 3.17 to 3.69 Å", "Sn": "4 S (1 at 2.32, 1 at 2.33 and 2 at 2.47 Å) [SnS₄ tetrahedron, angles 99 to 130°]", "S1": "1 Sn at 2.33 Å and 5 K at 3.15 to 3.62 Å", "S2": "1 Sn at 2.32 Å and 5 K at 3.17 to 3.66 Å", "S3": "1 S at 2.09 Å, 1 Sn at 2.47 Å (S–S–Sn 103°) and 4 K at 3.40 to 3.69 Å"}, "lowest_mixture_of_other_formulas": [{"formula": "K2SnS3", "space_group": "P-1", "share_of_atoms": 0.429, "formation_energy_eV_per_atom": -1.102, "structure_is_from": "the Materials Project"}, {"formula": "K2Sn2S5", "space_group": "C2/c", "share_of_atoms": 0.321, "formation_energy_eV_per_atom": -0.933, "structure_is_from": "the Materials Project"}, {"formula": "K2S5", "space_group": "P2_12_12_1", "share_of_atoms": 0.25, "formation_energy_eV_per_atom": -0.723, "structure_is_from": "the Materials Project"}], "energy_above_that_mixture_meV_per_atom": 53}, "structure": {"cell": {"a": 14.456, "b": 7.167, "c": 9.325, "beta": 123.24}, "sites": [["K", "4i", 0.0843, 0, 0.3473], ["K", "4i", 0.3485, 0, 0.206], ["Sn", "4i", 0.3307, 0, 0.7738], ["S", "4i", 0.1615, 0, 0.7487], ["S", "4i", 0.369, 0, 0.5626], ["S", "8j", 0.08, 0.2362, 0.0259]], "relaxed_in": "r²SCAN+rVV10", "before_relaxation": {"source": "a guess, made by putting other elements into a known structure and scaling its cell", "space_group": "C2/m", "cell": {"a": 14.348, "b": 7.177, "c": 9.571, "beta": 122.43}, "sites": [["K", "4i", 0.0841, 0, 0.3499], ["K", "4i", 0.3363, 0, 0.2118], ["Sn", "4i", 0.3442, 0, 0.7987], ["S", "4i", 0.1869, 0, 0.7642], ["S", "4i", 0.3751, 0, 0.6089], ["S", "8j", 0.0794, 0.2572, 0.031]]}}, "notes_on_the_results": {"notes": ["DFT reaches this structure both by itself and after a learned potential has taken the relaxation's first steps. No distortion of lower symmetry was looked for, except any that an order of spins or orbitals brings, so the crystal may be unstable against one.", "No moments survive from a start with parallel spins.", "The band gap is indirect, from the zone-boundary point k = (1, 0, 0) to a point near k = (0.12, 0, 0.03). The least direct gap lies at a point near k = (0.33, 0, 0). Here k is in the reciprocal axes of the conventional cell."], "on_the_method": {"known_error": "On compounds with a large volume per atom in our tests, it missed measured formation enthalpies by 0.06 eV per atom and volumes by 1.7% on average. Its competing phases and elements may have used any of our builds. Put on one zero, their energies agreed within 0.13 meV per atom in nine of ten, but about one magnetic run in fifty ended in another state."}}, "run_times": {"relaxation_and_ground_state": ["The learned potential PET-MAD, first guess at the structure, which DFT may not use (14 atoms): 11 s on 4 vCPUs (Intel Xeon).", "r²SCAN+rVV10 single point, 3 runs (14 atoms): from 9 s to 14 s (both of those: 30 k-points, spin-polarised) on 16 vCPUs (Intel Xeon), summing to 32 s.", "r²SCAN+rVV10 single point (14 atoms, 18 k-points): 10 s on 4 vCPUs (Intel Xeon).", "r²SCAN+rVV10 relaxation, 2 runs (14 atoms): 6 s (18 k-points, 9 steps) and 17 s (30 k-points, 8 steps) on 16 vCPUs.", "r²SCAN+rVV10 single point with band energies, 2 runs (14 atoms, 30 k-points): 10 s (bands at 33 k-points) and 15 s (bands at 72 k-points) on 16 vCPUs (Intel Xeon).", "r²SCAN+rVV10 single point with band energies (14 atoms, 30 k-points, bands at 11 k-points): 16 s on 4 vCPUs (Intel Xeon).", "r²SCAN+rVV10+SOC single point with band energies (14 atoms, 18 k-points, bands at 12 k-points): 9 s on 16 vCPUs (Intel Xeon).", "Together these used 26 vCPU-minutes."]}}